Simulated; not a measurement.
{"formula": "Cd2PAt", "space_group": "I-42d", "property": "refractive index and optical absorption", "method": {"name": "r²SCAN with spin–orbit coupling, by independent particles, with the shift that would give HSE06's gap without the coupling, and without excitons, local fields or phonons", "program": "dft", "known_error": "In our tests it missed 15 measured gaps of compounds of Tl, Pb or Bi by 0.4 eV on average, mostly too low, and eight refractive indices were 4% too high."}, "notes": ["Each transition is smeared by 0.1 eV, which limits how well an onset is placed.", "The remaining notes are on the crystal's structure and ground state.", "Nearly all the compounds of At from which the hull is built are copies of like elements' compounds, so a missing competing phase is likelier than usual.", "Spin–orbit coupling, left out unless a result names it, is strong in At. In our r²SCAN tests it raised four astatides' formation energies by 0.2 eV per At atom, lowered KAtF₄'s by as much, and narrowed the astatides' gaps by up to 0.9 eV.", "The ground state's two gaps alone don't show whether spin–orbit coupling has inverted the bands.", "The gap in r²SCAN+rVV10 is typically 20 to 30% too narrow, by our tests.", "With spin–orbit coupling a gap in r²SCAN+rVV10 is usually too narrow, unless the bands are inverted, so it needn't be nearer the real one than the gap without."], "caution": "Some of these results are doubtful; see the notes after them.", "structure": {"cell": {"a": 6.437, "c": 12.591}, "sites": [["Cd", "8d", 0.1569, 0.25, 0.125], ["P", "4a", 0, 0, 0], ["At", "4b", 0, 0, 0.5]], "relaxed_in": "r²SCAN+rVV10", "starting_structure": "a guess, made by putting other elements into another crystal's structure, with its cell estimated from like compounds, by learned potentials and a fit to DFT's volumes"}, "values": {"refractive_index_at_long_wavelengths": 2.7, "electronic_permittivity": 7.29, "refractive_index_at_589_nm": 2.98, "refractive_index_at_589_nm_by_polarisation": {"across c": 2.99, "along c": 2.97}, "birefringence_at_long_wavelengths": 0.048, "birefringence_at_589_nm": 0.021, "abbe_number": null, "onset_of_direct_absorption_at_1_per_μm_eV": 1.24, "onset_above_band_gap_eV": 0.12, "onset_of_direct_absorption_at_10_per_μm_eV": 2.56, "direct_absorption_at_589_nm_per_μm": 6.0, "efficiency_of_an_ideal_solar_cell_0.5_μm_thick_by_direct_absorption_percent": 29.3}, "ground_state": {"method": "r²SCAN+rVV10", "program": "dft", "energy_above_hull_meV_per_atom": 3, "magnetic_order": "none"}, "notes_on_the_results": {"notes": ["Every transition is moved up by 0.34 eV, which without the coupling would make the least direct gap 1.50 eV, as in HSE06. The coupling narrows r²SCAN's least direct gap by 0.38 eV, to 0.78 eV, which the shift makes 1.12 eV. It narrows r²SCAN's band gap by 0.38 eV, and the same change turns the 1.50 eV in HSE06 into 1.12 eV.", "Some polarisation reaches 1 per μm at 1.22 eV, and at 1.35 eV all of them do, a spread of 0.13 eV. By axis, it is first reached at 1.22 eV across c and 1.35 eV along c.", "Up to 8 eV, the mean ε₂, smoothed by 0.1 eV, has a peak of 10 at 4.5 eV.", "Light of 589 nm lies above the direct gap, so the index there is the real part of a complex one, which we haven't tested and which can change fast with the wavelength. The mean index rises by 0.2399 from 656 to 486 nm, for an Abbe number of 8.3, which doesn't count, since the crystal absorbs at or near those wavelengths.", "Sunlight (AM1.5G) offers 43.8 mA/cm² above the band gap of 1.12 eV, of which a film 500 nm thick on a mirror, with no reflection at its front, absorbs 38.6. With only the radiative loss of a perfect absorber with that gap, a film's efficiency would be 29.3%.", "Without the coupling, by the same functional and shift, absorption would reach 1 per μm at 1.57 eV, which is 0.07 eV above its band gap of 1.50 eV; the spread between polarisations would be 0.26 eV; at 589 nm the absorption would be 4.8 per μm and the index 2.92; a film's efficiency would be 29.1%."]}, "run_times": {"this_property": ["r²SCAN single point, 2 runs (8 atoms): 10 s (32 k-points) and 17 s (147 k-points) on 4 vCPUs (Intel Xeon).", "r²SCAN single point with band energies, 2 runs (8 atoms, 32 k-points): 13 s (bands at 10 k-points) and 48 s (bands at 39 k-points) on 4 vCPUs (Intel Xeon).", "HSE06 single point with band energies (8 atoms, 75 k-points, bands at 2 k-points): 41 s on 16 vCPUs (AMD EPYC).", "r²SCAN+SOC single point with band energies (8 atoms, 32 k-points, with a search for the band edges over many further k-points): 82 s on 16 vCPUs (Intel Xeon).", "r²SCAN+SOC single point with independent-particle optics (8 atoms, 6×6×6 k-mesh, 18×18×18 k-mesh for the optics, 92 empty bands): 36 min on 32 vCPUs (Intel Xeon).", "r²SCAN single point with independent-particle optics (8 atoms, 6×6×6 k-mesh, 18×18×18 k-mesh for the optics, 46 empty bands): 5.0 min on 16 vCPUs (Intel Xeon).", "r²SCAN single point with independent-particle optics (8 atoms, 75 k-points, 46 empty bands, k·p interpolation between the k-points): 3.0 min on 4 vCPUs (Intel Xeon).", "Together these used 21 vCPU-hours."]}}